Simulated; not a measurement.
{"formula": "C38H34N6O2", "space_group": "P-1", "property": "relaxed structure and formation energy", "method": {"name": "r²SCAN+rVV10", "program": "dft", "known_error": "On molecular and organic crystals with hydrogen in our tests, none with a Hubbard U, it put 14 formation energies 0.1 eV per atom below their measured enthalpies, and made volumes 5% too small, on average. Its competing phases and elements may have used any of our builds. Put on one zero, their energies agreed within 0.13 meV per atom in nine of ten, but about one magnetic run in fifty ended in another state."}, "notes": ["The hull is built from a list of measured and predicted phases of these elements, in the same method. Most of those were relaxed by a learned potential and then loosely by DFT, which in a few left the potential's cell as it was.", "The formation energy leaves out zero-point energy, which matters with so much hydrogen.", "The cohesive energy is relative to free atoms, and not to free molecules.", "An organic compound can lie far above the hull and still keep, since its bonds change only over high barriers.", "The groups are judged by their atoms' distances, and leave out bonds to metals.", "A label such as C1 counts that element's sites, in the structure's order.", "The formation energy is relative to graphite, H₂ molecules, O₂ molecules and N₂ molecules.", "Our list of phases has no other structure of this formula, so none was compared."], "caution": "Some of these results are doubtful; see the notes after them.", "structure": {"cell": {"a": 9.214, "b": 9.127, "c": 9.405, "alpha": 103.16, "beta": 90.52, "gamma": 94.2}, "sites": [["C", "2i", 0.0026, 0.3009, 0.2447], ["C", "2i", 0.0089, 0.4578, 0.2807], ["C", "2i", 0.1087, 0.227, 0.3017], ["C", "2i", 0.1139, 0.7948, 0.8553], ["C", "2i", 0.1204, 0.54, 0.3721], ["C", "2i", 0.2081, 0.6442, 0.0137], ["C", "2i", 0.2236, 0.2138, 0.8456], ["C", "2i", 0.2214, 0.3094, 0.3909], ["C", "2i", 0.2274, 0.4663, 0.4263], ["C", "2i", 0.2105, 0.9538, 0.4993], ["C", "2i", 0.3131, 0.5621, 0.0549], ["C", "2i", 0.3481, 0.6864, 0.8176], ["C", "2i", 0.3676, 0.1778, 0.8262], ["C", "2i", 0.3677, 0.0578, 0.0388], ["C", "2i", 0.4347, 0.0872, 0.9132], ["C", "2i", 0.4417, 0.2217, 0.713], ["C", "2i", 0.4309, 0.973, 0.1233], ["C", "2i", 0.4423, 0.5411, 0.9772], ["C", "2i", 0.4558, 0.6049, 0.8546], ["H", "2i", 0.0728, 0.4818, 0.7606], ["H", "2i", 0.0662, 0.8536, 0.9563], ["H", "2i", 0.1025, 0.1043, 0.2756], ["H", "2i", 0.1072, 0.6646, 0.0706], ["H", "2i", 0.1229, 0.6618, 0.4028], ["H", "2i", 0.1678, 0.8775, 0.8021], ["H", "2i", 0.1454, 0.894, 0.402], ["H", "2i", 0.1381, 1.0183, 0.5765], ["H", "2i", 0.2652, 0.1053, 0.0711], ["H", "2i", 0.3049, 0.2525, 0.4339], ["H", "2i", 0.2922, 0.5164, 0.1498], ["H", "2i", 0.2915, 0.0332, 0.4673], ["H", "2i", 0.3153, 0.5306, 0.4959], ["H", "2i", 0.3539, 0.7417, 0.7273], ["H", "2i", 0.3554, 0.8104, 0.5058], ["H", "2i", 0.3768, 0.9541, 0.2203], ["H", "2i", 0.4492, 0.406, 0.2125], ["O", "2i", 0.2776, 0.853, 0.5687], ["N", "2i", 0.1025, 0.2417, 0.8633], ["N", "2i", 0.227, 0.7063, 0.897], ["N", "2i", 0.5083, 0.2601, 0.6211]], "relaxed_in": "r²SCAN+rVV10", "before_relaxation": {"source": "a measured one from the Crystallography Open Database", "space_group": "P-1", "cell": {"a": 9.095, "b": 9.172, "c": 9.918, "alpha": 99.86, "beta": 91.04, "gamma": 95.83}, "sites": [["C", "2i", 0.0014, 0.2956, 0.2475], ["C", "2i", 0.0113, 0.4491, 0.2817], ["C", "2i", 0.1075, 0.2197, 0.3004], ["C", "2i", 0.1189, 0.7966, 0.8467], ["C", "2i", 0.1255, 0.5258, 0.3686], ["C", "2i", 0.2098, 0.645, 0.0042], ["C", "2i", 0.2125, 0.2121, 0.8554], ["C", "2i", 0.2221, 0.2973, 0.3861], ["C", "2i", 0.2308, 0.4502, 0.4207], ["C", "2i", 0.2341, 0.9385, 0.5033], ["C", "2i", 0.3131, 0.5627, 0.0479], ["C", "2i", 0.3525, 0.6875, 0.8181], ["C", "2i", 0.3588, 0.1805, 0.8352], ["C", "2i", 0.367, 0.0519, 0.0377], ["C", "2i", 0.4303, 0.0888, 0.9184], ["C", "2i", 0.4317, 0.2316, 0.7265], ["C", "2i", 0.4343, 0.9656, 0.1169], ["C", "2i", 0.4423, 0.5421, 0.9761], ["C", "2i", 0.4588, 0.606, 0.8581], ["H", "2i", 0.0587, 0.499, 0.7535], ["H", "2i", 0.0742, 0.8476, 0.9269], ["H", "2i", 0.1016, 0.1165, 0.2783], ["H", "2i", 0.1245, 0.6584, 0.0531], ["H", "2i", 0.1311, 0.6289, 0.3918], ["H", "2i", 0.1678, 0.8715, 0.7999], ["H", "2i", 0.171, 0.8849, 0.4287], ["H", "2i", 0.1754, 0.9914, 0.5707], ["H", "2i", 0.2774, 0.0864, 0.0642], ["H", "2i", 0.2934, 0.246, 0.4203], ["H", "2i", 0.2971, 0.5203, 0.1258], ["H", "2i", 0.3043, 0.0079, 0.4698], ["H", "2i", 0.3071, 0.502, 0.4787], ["H", "2i", 0.3648, 0.7298, 0.7398], ["H", "2i", 0.3737, 0.8069, 0.5116], ["H", "2i", 0.3889, 0.9431, 0.1952], ["H", "2i", 0.4576, 0.4068, 0.1935], ["O", "2i", 0.3097, 0.8378, 0.5629], ["N", "2i", 0.0918, 0.2364, 0.8738], ["N", "2i", 0.2308, 0.7065, 0.8911], ["N", "2i", 0.4963, 0.275, 0.6393]]}}, "values": {"formation_energy_eV_per_atom": -0.007, "energy_above_hull_meV_per_atom": 233, "cohesive_energy_eV_per_atom": 5.09, "band_gap_eV": 0.55, "gap_is_direct": true, "least_direct_gap_eV": 0.55, "density_g_per_cm3": 1.31, "volume_Å3_per_atom": 9.6, "magnetic_order": "none", "covalent_groups_of_non_metals_per_formula_unit": {"C24H22N2": 1, "C12H4N4": 1, "CH4O": 2}, "dimensions_of_bonding": 0, "is_polar": false, "nearest_neighbours_Å": {"H–O": 0.98, "C–H": 1.08, "C–N": 1.17, "C–C": 1.37}, "neighbours": {"C1, C13, C15 and C18": "3 C at 1.39 to 1.51 Å", "C2, C3, C5, C8, C9, C11, C14, C17 and C19": "1 H at 1.08 to 1.09 Å and 2 C at 1.37 to 1.41 Å (C–C–C 120 to 122°)", "C4": "2 H at 1.09 Å (109° apart), 1 N at 1.47 Å and 1 C at 1.51 Å (N–C–C 113°)", "C6 and C12": "1 H at 1.08 Å, 1 N at 1.35 Å and 1 C at 1.37 Å (N–C–C 121°)", "C7 and C16": "1 N at 1.17 Å and 1 C at 1.39 Å (N–C–C 178 to 179°)", "C10": "3 H (2 at 1.09 and 1 at 1.10 Å) and 1 O at 1.42 Å", "H1, H2, H3, H4, H5, H6, H7, H8, H9, H10, H11, H12, H13, H14, H16 and H17": "1 C at 1.08 to 1.10 Å", "H15": "1 O at 0.98 Å, facing 1 N at 1.79 Å (O–H···N 175°)", "O": "1 H at 0.98 Å and 1 C at 1.42 Å", "N1 and N3": "1 C at 1.17 Å", "N2": "3 C (2 at 1.35 and 1 at 1.47 Å)"}, "lowest_mixture_of_other_formulas": [{"formula": "C", "share_of_atoms": 0.438}, {"formula": "NH3", "space_group": "P2_13", "share_of_atoms": 0.2, "formation_energy_eV_per_atom": -0.365, "structure_is_from": "the Materials Project"}, {"formula": "CH4", "space_group": "I-43m", "share_of_atoms": 0.188, "formation_energy_eV_per_atom": -0.258, "structure_is_from": "the Materials Project"}, {"formula": "NH3·H2O", "space_group": "Pbca", "share_of_atoms": 0.175, "formation_energy_eV_per_atom": -0.675}], "energy_above_that_mixture_meV_per_atom": 233}, "measured": ["Measured at 130 K: a = 9.095 Å, b = 9.172 Å, c = 9.918 Å, α = 99.86°, β = 91.04° and γ = 95.83° (Hudson and Robson, Crystal Growth & Design, 2009; COD 4509411). The relaxed volume is 5.2% smaller. In the measured cell, the relaxed fractional coordinates put the farthest atom 0.44 Å from its measured place."], "notes_on_the_results": {"notes": ["DFT reaches this structure both by itself and after a learned potential has taken the relaxation's first steps. No distortion of lower symmetry was looked for, except any that an order of spins or orbitals brings, so the crystal may be unstable against one.", "With a gap as narrow as this crystal's, r²SCAN+rVV10 can put the wrong valley lowest, as it does in Ge.", "Its volume ends 5% smaller than in the measured structure from which it began. The calculation leaves out thermal and zero-point expansion.", "The strongest bonds, judged by their lengths, form separate C₂₄H₂₂N₂, C₁₂H₄N₄ and CH₄O groups, and the shortest contact between those is H–N at 1.79 Å. Between atoms other than H it is O–N at 2.77 Å.", "No moments survive from a start with parallel spins.", "The band gap is direct, at the zone-boundary point k = (0.5, 0, −0.5). The valence bands are as high at the zone-boundary point k = (0, 0, 0.5), to within 0.01 eV. Here k is in the reciprocal axes of the conventional cell.", "In our tests on crystals of molecules, so narrow a gap in r²SCAN+rVV10 was typically 25 to 40% narrower than HSE06's, which may itself be too narrow."]}, "run_times": {"relaxation_and_ground_state": ["The learned potential PET-MAD, first guess at the structure, which DFT may not use (80 atoms): 43 s on 4 vCPUs (AMD EPYC).", "r²SCAN+rVV10 single point, 2 runs (80 atoms, spin-polarised): 21 s (18 k-points) and 25 s (12 k-points) on 16 vCPUs (Intel Xeon).", "r²SCAN+rVV10 relaxation, 5 runs (80 atoms): from 15 s (18 k-points, 2 steps) to 2.1 min (24 k-points, 16 steps) on 16 vCPUs (Intel Xeon), summing to 5.8 min.", "r²SCAN+rVV10 single point with band energies, 2 runs (80 atoms, 36 k-points): 38 s (bands at 46 k-points) and 47 s (bands at 106 k-points) on 16 vCPUs (Intel Xeon).", "Together these used 2.2 vCPU-hours."]}}